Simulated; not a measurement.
{"film": "amorphous In–Ga oxide (In:Ga = 3:1)", "defect": "two H in an oxygen vacancy", "series": "Pairs of H in oxygen vacancies in amorphous In–Ga oxide (In:Ga = 3:1), from site to site", "method": "Plane-wave PAW DFT in our DFT code, at the one k-point (¼, ¼, ¼) and at the film's own fixed lattice. r²SCAN found the structures, with the middle of a smooth cutoff at 330 eV in the searches and then at 540 eV. HSE06, DD-PBE0 and HISS are single points at those structures, at 510 eV. DD-PBE0 has 1/ε∞ = 0.255 of exact exchange, by the film's calculated ε∞, and HISS is a double range-separated hybrid. An even number of electrons was relaxed without spin, and then tested for a lower magnetic state in r²SCAN, but in the hybrids only at saddles with a narrow gap. \"HSE06, relaxed\" is no single point, but has each structure converged again in HSE06. At each charge DFT relaxed starting structures about the site, and for a full shell that stayed there a learned potential proposed more. The lowest form at the site was taken, which needn't be the lowest in the cell. Where hops were searched, it then settled, step by step, into any lower minimum that it reaches with its electrons kept, either over less than 0.2 eV or, if that minimum is no hop away, by a way no higher than its lowest hop. Values are for the settled form unless they say otherwise. At charge 0 only forms with both H on metals were searched, and others may lie lower. At +2, which was searched less widely, the pair is H₂, or one H on metal with a hydroxyl near it. A formation energy has the Fermi level at the conduction edge, counts O from ½O₂ and H from ½H₂ at rest, and has Kumagai and Oba's correction for a charge's images. A level (q/q′) is the Fermi level at which those charges tie. Levels are counted from the same method's conduction edge in the perfect cell, with its atoms at rest, so a negative one is in the gap and a positive one in the band. That edge is at Γ, from a 2×2×2 mesh. Electrons that spread over more than a quarter of the atoms are the band's, and give no value. Atoms' shares and charges, lengths and harmonic wavenumbers are r²SCAN's. A free energy adds the ideal gas and three modes for each atom that comes or goes, and no other change in the film's vibrations or edges. To see whether the glass itself had relaxed, each full shell's form was undone, with any missing O put back in the best of up to 25 holes. A form one hop away wasn't, and may include such a gain. It's the end of one of the lowest few hops, and others may end lower. In, Ga and Zn count as bonded to O within 2.65, 2.35 and 2.5 Å, and to H within 2.45, 2.2 and 2.25. A bond to O is broken or made if it passes that by 0.15 Å on both sides. Coordinates are in Å from the O, the vacant site, the H or the middle of two H.", "film's_making": "The film is modelled by 8 cubic, periodic and stoichiometric cells of 180 atoms, with no surface and no hydrogen of their own. A learned potential cooled each from a melt, at 10 K/ps from 1,900 to 700 K, at no pressure. r²SCAN relaxed the cells to zero pressure, though a cube keeps a shear stress of about 1 GPa, and aged them: it put a vacancy (neutral, and +2) or a proton at each O, or a hydride beside each metal atom, relaxed, undid that and relaxed again, and kept any form that was over 0.04 eV lower with no O–O or metal–metal bond. A wider search can still find lower ones. A sputtered or ALD film isn't made so, and its structure may differ.", "known_errors": "At 34 sites r²SCAN's search was repeated with twice the effort and another seed. Of their 60 forms, 49 kept their energy within 0.05 eV. Seven came out lower, by up to 0.4 eV (about 30% of r²SCAN's gap), and four higher, by up to 0.75. Forms in five compositions were relaxed again in cells eight times as large, in r²SCAN at the lower cutoff and with no new search. Some bare vacancies then gave their electrons to the band, and fell by 0.4 to 1.5 eV (30% of r²SCAN's gap or more), so the small cell can hold forms that a film wouldn't. They were all three neutral ones whose filled level lay within 0.3 eV of the conduction edge, three of 13 from there to 0.7, and seven of nine at +1 within 0.6, but none of 13 deeper forms. With electrons kept at the defect, 39 levels moved by 0.05 eV (root mean square; 4% of that gap), and 81 formation energies by 0.06, but 20 others, in which more than five atoms move over 0.5 Å, by 0.18 (15%). At the same structures, 16 r²SCAN levels differed in VASP by 0.04 eV, and 40 formation energies by 0.07 (root mean squares; 3 and 5% of the gap). From each method's conduction edge, 29 levels lay on average 0.57 eV higher in r²SCAN than in the RPA with G₀W₀'s edge, and 0.40 higher in HSE06 (19 and 14% of G₀W₀'s gap). DD-PBE0's and HISS's differed from the RPA's by 2 and 5% of it (root mean squares), though their gaps are 17% wider.", "lab_check": "We found no measured thermodynamic level or formation energy of this defect in an amorphous film, so those and their trends with composition are unchecked. HSE06's gap of amorphous InGaZnO₄ is 21% under measured ones, and DD-PBE0's and HISS's are 8 to 9% over.", "cell": {"atoms": "In54 Ga18 O108", "side_Å": 13.36, "film's_density_g/cm³": 6.51}, "site": "cell 2, site 76 (InGa2), an O that was chosen at random, apart from its cell's others", "that_O_in_the_perfect_film": {"its_metals_(and_how_many_O_each_has)": "Ga at 1.81 Å (4 O), Ga at 1.99 Å (5 O), In at 2.10 Å (6 O)", "Bader_charge_e": -1.3, "electron's_potential_energy_over_the_mean_at_O_eV": -0.08, "atoms_within_3.5_Å_xyz": "O 0.00 0.00 0.00; Ga 0.24 -0.56 1.71; Ga -0.49 -1.28 -1.45; In 1.12 1.68 -0.57; O 0.16 -0.09 -2.66; O -2.27 -0.37 -1.42; Ga -2.15 1.41 -0.84; O -0.77 2.30 -1.60; O -0.59 -2.23 1.82; O 0.47 -2.78 -0.90; O 1.96 -0.41 2.23; O -0.85 0.18 3.04; O -2.50 1.84 0.92; O 0.47 2.70 1.74; O 2.60 0.85 -1.86"}, "cell's_gap_eV": {"r²SCAN": 1.31, "HSE06": 2.28, "DD-PBE0": 3.02, "HISS": 3.21, "HSE06, relaxed": 2.39}, "calculated_static_permittivity_in_the_correction": 15.0, "charges": [{"charge": "+2", "starting_structures": "31, of which 1 went to another place or bonding", "hydrogen_is": "one H on metal and a hydroxyl", "hydrogen": [{"nearest_O_Å": 2.701, "its_metals": "Ga at 1.61 Å (3 O), In at 1.87 Å (4 O)", "other_H_Å": 3.542, "Bader_charge_e": -0.44}, {"nearest_O_Å": 0.995, "next_O_Å": 1.68, "between_those_O_Å": 2.67, "nearest_O's_metals": "In at 2.14 Å (6 O), In at 2.25 Å (6 O), In at 2.27 Å (6 O)", "other_H_Å": 3.542, "Bader_charge_e": 0.62}], "from_the_chosen_site_Å": 1.89, "film's_change": {"furthest_move": "Ga by 0.85 Å", "move_over_0.5_Å": "1 Ga, 2 In and 5 O", "bonds_broken": "6 In–O and 1 Ga–O", "bonds_made": "3 In–O and 1 Ga–O"}, "atoms_within_3.5_Å_xyz": "In -0.89 0.14 -1.11; H -1.57 -0.70 0.42; H 1.57 0.70 -0.42; O 1.08 -0.26 -1.71; O 1.74 1.23 0.40; O -0.60 2.24 -0.88; Ga -1.21 -1.55 1.74; O 0.52 -1.45 2.18; O -1.03 1.61 1.96; In 1.99 0.14 2.23; O -1.49 -1.58 -2.13; In 0.37 2.92 0.98; O 2.82 -1.59 0.82; In 2.73 -1.59 -1.34; O -2.68 0.97 -1.91", "H's_wavenumbers_cm⁻¹": [3102, 1908, 1087, 1054, 757, 543], "formation_energy_eV": {"r²SCAN": 1.62, "HSE06": 1.65, "DD-PBE0": 2.3, "HISS": 2.49, "HSE06, relaxed": 1.79}, "of_which_the_images'_correction_in_r²SCAN_eV": 0.33, "to_add_for_a_free_energy_eV": {"note": "Those two gases can't be in equilibrium together. In H₂, water sets a far lower potential for O, which wasn't calculated."}}, {"charge": "+1", "starting_structures": "2, of which 2 gave electrons to the conduction band", "no_form": "r²SCAN found none here, and the hybrids weren't tried."}, {"charge": "0", "starting_structures": "39", "hydrogen_is": "two H on metals", "hydrogen": [{"nearest_O_Å": 2.704, "its_metals": "Ga at 1.61 Å (3 O), In at 1.98 Å (5 O)", "other_H_Å": 2.664, "Bader_charge_e": -0.43}, {"nearest_O_Å": 2.419, "its_metals": "Ga at 1.53 Å (3 O)", "other_H_Å": 2.664, "Bader_charge_e": -0.36}], "from_the_chosen_site_Å": 1.07, "film's_change": {"furthest_move": "Ga by 0.61 Å", "move_over_0.5_Å": "1 Ga and 1 O", "bonds_broken": "1 Ga–O", "bonds_made": "1 Ga–O"}, "H's_wavenumbers_cm⁻¹": [2017, 1727, 964, 811, 602, 574], "formation_energy_eV": {"r²SCAN": 3.79, "HSE06": 3.71, "DD-PBE0": 3.71, "HISS": 3.89, "HSE06, relaxed": 3.75}, "a_lower_form_one_hop_away": {"hop": "from two H on metals to one H on metal and a hydroxyl", "barrier_in_r²SCAN_eV": 0.93, "formation_energy_eV": {"r²SCAN": 3.57, "HSE06": 3.39, "DD-PBE0": 3.39, "HISS": 3.7}}, "to_add_for_a_free_energy_eV": {"for its H, against 0.05 bar of H₂": {"100 °C": 0.64}, "note": "Those two gases can't be in equilibrium together. In H₂, water sets a far lower potential for O, which wasn't calculated."}}], "level_(+2/0)_from_the_conduction_edge_eV": {"r²SCAN": 1.08, "HSE06": 1.03, "DD-PBE0": 0.7, "HISS": 0.7, "HSE06, relaxed": 0.98}, "that_level_with_the_lower_forms_one_hop_away_eV": {"r²SCAN": 0.97, "HSE06": 0.87, "DD-PBE0": 0.55, "HISS": 0.6}, "stable_charge_at_the_conduction_edge,_before_any_hop": {"r²SCAN": "+2", "HSE06": "+2", "DD-PBE0": "+2", "HISS": "+2", "HSE06, relaxed": "+2"}, "those_methods_agree_on_it": true, "formation_energy_of_this_site's_vacancy_with_no_H,_before_any_settling_elsewhere,_by_charge_eV": {"+2": {"r²SCAN": 2.79, "HSE06": 2.86, "DD-PBE0": 3.53, "HISS": 3.96, "HSE06, relaxed": 3.0}, "0": {"r²SCAN": 3.46, "HSE06": 3.29, "DD-PBE0": 3.31, "HISS": 3.75, "HSE06, relaxed": 3.2}}, "energy_of_filling_it_from_H₂,_for_each_H,_with_electrons_at_the_conduction_edge_eV": {"from charge 0 to 0": {"r²SCAN": 0.16, "HSE06": 0.21, "DD-PBE0": 0.2, "HISS": 0.07, "HSE06, relaxed": 0.27}, "from charge +2 to 0": {"r²SCAN": 0.5, "HSE06": 0.42, "DD-PBE0": 0.09, "HISS": -0.04, "HSE06, relaxed": 0.37}}, "note_on_the_runs": "A run of rough relaxations has up to four, with the time of all and the steps of the longest.", "run_times": ["rough r²SCAN relaxations of a search, in our DFT code, 27 runs (180 to 181 atoms): 44 to 838 s each on 8 vCPUs (AMD EPYC, Intel Xeon).", "relaxations with a learned potential, and not DFT, 2 runs (181 atoms): 7 s each on one shared H100.", "r²SCAN relaxation and single point, in our DFT code, 3 runs (180 to 181 atoms): 233 to 371 s each on 8 vCPUs (AMD EPYC).", "single points in HSE06, DD-PBE0, HISS, with the search for lower states, in our DFT code, 2 runs (180 to 181 atoms): 1,561 to 1,654 s each on 16 vCPUs (AMD EPYC, Intel Xeon).", "HSE06 relaxation and single point, in our DFT code, 2 runs (180 to 181 atoms): 410 to 451 s each on 16 vCPUs (AMD EPYC).", "r²SCAN force constants by finite differences, in our DFT code, 3 runs (180 to 181 atoms): 247 to 566 s each on 8 vCPUs (AMD EPYC).", "rough r²SCAN relaxations of a search, in our DFT code, 2 runs (181 atoms): 235 to 845 s each on 4 vCPUs (AMD EPYC).", "single points in HSE06, DD-PBE0, HISS, with the search for lower states, in our DFT code (181 atoms): 43 s on one H100.", "HSE06 relaxation and single point, in our DFT code (181 atoms): 27 s on one H100.", "the molecule O₂ in each method, in our DFT code (2 atoms): 43 s on one H200.", "the molecule H₂ in each method, in our DFT code (2 atoms): 44 s on one H200.", "single points in r²SCAN, HSE06, DD-PBE0, HISS, with the search for lower states, in our DFT code (180 atoms): 11,593 s on 32 vCPUs (Intel Xeon).", "single points in HSE06, with the search for lower states, in our DFT code (180 atoms): 43 s on one H100."]}